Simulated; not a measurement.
{"formula": "LaZn3As3", "space_group": "R-3", "property": "electric field gradients and quadrupole couplings", "method": {"name": "r²SCAN", "program": "dft", "known_error": "In our tests on 74 crystals, 83 quadrupole couplings of various elements lay typically 10% from the measured ones, and within 25% four times in five, though small ones can be far off."}, "notes": ["The gradients are for atoms at rest. Vzz is the tensor's principal value of largest size. A coupling is the size of eQVzz/h, for the isotope's tabulated quadrupole moment Q (Stone, IAEA, INDC(NDS)-0833, 2021)."], "structure": {"cell": {"a": 7.203, "c": 21.233}, "sites": [["La", "6c", 0, 0, 0.1663], ["Zn", "18f", 0.0019, 0.3317, 0.9566], ["As", "18f", 0.0029, 0.3371, 0.079]], "relaxed_in": "r²SCAN", "starting_structure": "a guess, made by putting other elements into another crystal's structure, and relaxing or resizing it with learned potentials"}, "values": {"sites": {"La": {"Vzz_1e21_V_per_m2": -0.83, "asymmetry": 0.0, "isotope": "139La", "quadrupole_coupling_size_MHz": 4.14, "highest_NQR_line_MHz": 0.887}, "Zn": {"Vzz_1e21_V_per_m2": 1.16, "asymmetry": 0.75, "isotope": "67Zn", "quadrupole_coupling_size_MHz": 3.43, "highest_NQR_line_MHz": 0.945}, "As": {"Vzz_1e21_V_per_m2": 4.64, "asymmetry": 0.25, "Vzz_axis": "towards a neighbouring Zn", "isotope": "75As", "quadrupole_coupling_size_MHz": 34.9, "highest_NQR_line_MHz": 17.6}}}, "ground_state": {"method": "r²SCAN", "program": "dft", "energy_above_hull_meV_per_atom": 0, "magnetic_order": "none"}, "notes_on_the_results": {"notes": ["By Löwdin's projections, As's p orbital along the axis of Vzz holds 1.45 electrons, and the two across it 1.48 each on average. These counts move charge from anions to cations, so they compare only between sites with like neighbours, and to about 0.03 electron. In our tests an imbalance of under 0.2 electron followed the gradient poorly.", "The remaining notes are on the crystal's structure and ground state.", "At its size, the gap in r²SCAN is typically 20 to 40% too narrow, by our tests, and can be under half the real one."]}, "run_times": {"this_property": ["r²SCAN single point with electric field gradients (14 atoms, 5×5×5 k-mesh): 21 s on 4 vCPUs (AMD EPYC).", "r²SCAN single point (14 atoms, 5×5×5 k-mesh): 25 s on 4 vCPUs (AMD EPYC).", "Together these used 3.1 vCPU-minutes."]}}